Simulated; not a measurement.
{"formula": "Cs2MnP2O7", "space_group": "Pnma", "property": "band gap and magnetic moments under pressure", "method": {"name": "r²SCAN+U (U = 1.7 eV on Mn), from cells of slightly less and more volume with the shape and atoms relaxed, at 0 K", "program": "dft", "known_error": "In our tests of r²SCAN on nine mostly stiff crystals without moments, the gap's dE/d ln V was on average 1.0 eV from the measured one and its dE/dP 7 meV per GPa, though a soft crystal's error per GPa can be many times that, and those tests say nothing of a magnet's slopes."}, "notes": ["The remaining notes are on the crystal's structure and ground state.", "In our tests on oxides of divalent Mn or Ni, the gap in r²SCAN with a U was mostly too narrow, by up to 1.8 eV.", "r²SCAN+U can choose the wrong magnetic order, or give one to a crystal that really has none."], "structure": {"cell": {"a": 16.363, "b": 5.412, "c": 9.879}, "sites": [["Cs", "4c", 0.0801, 0.25, 0.1531], ["Cs", "4c", 0.3867, 0.25, 0.0275], ["Mn", "4c", 0.3134, 0.25, 0.3896], ["P", "4c", 0.0847, 0.25, 0.7727], ["P", "4c", 0.2593, 0.25, 0.7267], ["O", "4c", 0.0141, 0.25, 0.6754], ["O", "4c", 0.1656, 0.25, 0.6719], ["O", "4c", 0.3102, 0.25, 0.5983], ["O", "8d", 0.0922, 0.0157, 0.8571], ["O", "8d", 0.229, 0.5164, 0.3102]], "relaxed_in": "r²SCAN+U (U = 1.7 eV on Mn)", "starting_structure": "a calculated one from the Materials Cloud three-dimensional crystals database, as copied in the data set Massive Atomic Diversity"}, "values": {"gap_slope_with_pressure_meV_per_GPa": 36.5, "gap_slope_with_log_volume_eV": -1.15, "least_direct_gap_slope_with_log_volume_eV": -1.16, "log_moment_slope_with_log_volume": 0.01, "hydrostatic_bulk_modulus_GPa": 31.4}, "ground_state": {"method": "r²SCAN+U", "program": "dft", "energy_above_hull_meV_per_atom": 0, "band_gap_eV": 4.08, "magnetic_order": "antiferromagnetic"}, "notes_on_the_results": {"notes": ["With 2% less and more volume (steps of 0.02 in ln V), and the shape and atoms relaxed, in the same magnetic order, the pressure changes by +0.66 and −0.60 GPa, which is a bulk modulus of 31.4 GPa. Each 1% of volume changes a by 0.44%, b by 0.12% and c by 0.44%.", "The r²SCAN+U gap changes by +21 meV when squeezed and by −25 meV when stretched, so dE/d ln V is −1.15 eV and dE/dP is 36.5 meV per GPa.", "The gap stays direct, so the least direct gap has nearly the same slope.", "The integral of the spin density's size, which is 0.42 μB per atom, changes by −0.02% when squeezed and by +0.02% when stretched, so d ln m/d ln V is 0.01."]}, "run_times": {"this_property": ["r²SCAN+U relaxation in a fixed cell, 7 runs (96 atoms, 24 k-points, spin-polarised): from 2.9 min (2 steps) to 11 min (8 steps) on 16 vCPUs, summing to 48 min.", "r²SCAN+U single point with band energies, 3 runs (96 atoms, 24 k-points, spin-polarised): from 2.9 min to 8.2 min (both of those: bands at 32 k-points) on 16 vCPUs, summing to 15 min.", "Together these used 17 vCPU-hours."]}}